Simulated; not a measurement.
{"film": "densified amorphous SiO₂", "gas": "He", "method": "Plane-wave PAW DFT in VASP 6.6.1, at Γ, in fixed periodic cells with one neutral molecule or atom of the gas. The learned potential PET-MAD-S 1.6, with D3, proposed the sites and paths, and chose the optimiser's steps. Any structure here was then relaxed on r²SCAN+rVV10's own forces, with a cutoff of 400 eV and VASP's standard PAW datasets for most non-metals. Those settings also gave the vibrations, and leave multiple bonds such as N₂'s about 1% too long. Energies are single points at those structures, with more accurate datasets and a cutoff of 600 eV, in r²SCAN+rVV10, rev-vdW-DF2, PBE0-D3(BJ) and r²SCAN. The last lacks long-range dispersion, and any of them may prefer another site or path than the first's. Spin is assumed to be absent. Energies have no zero-point or thermal term, unless they say so.", "cells": "The film is modelled by 5 periodic cells, with no surface, which were chosen from 12 for a low energy and a wide gap. Each was built from chosen groups, with no dangling bond, by Wooten, Winer and Weaire's bond switching on our own rough springs, at a chosen 2.7 g/cm³, so its chemistry is assumed, and a deposited film has more defects. The learned potential PET-MAD-S 1.6 then relaxed each, with or without a brief anneal, and kept whichever of 40 or more local disturbances lowered it, and r²SCAN+rVV10 relaxed it to zero stress. This case tried 5 of them, with their atoms relaxed again in VASP.", "check_against_measurements": "This case has no verdict of its own. r²SCAN+rVV10's medians, with zero-point energy, were compared with measurements by marks that were set beforehand. Plain, melt-quenched amorphous SiO₂ passes, against silica glass. For He, Ne, H₂, O₂, Ar and N₂ the barriers to diffusion are off by 0.11 eV (14%) on average, and the permeabilities, at 200 to 1,000 °C, by a factor of 5. With Kr too, the permeabilities' activation energies are off by 0.16 eV (19%). Ar's barriers are too high, and O₂'s and N₂'s too low. SiO₂ of ordinary density that was built by bond switching is too open: its permeabilities are about 30 times too high, and their activation energies just miss their mark of 25%. A looser set of four barriers to diffusion, whose real films may differ from these cells, is off by 44%, and misses its mark of 35%. He's in amorphous ZrSiO₄ is within 1%, and water's is too low by under 10% in SiO₂ and by about a quarter in porous SiCOH, but H₂'s in hydrogenated carbon is six times too high. Against membranes that probably have pores or defects, with no mark, the activation energies of He and H₂ in SiC:H are six to eight times too high, and in the most methylated SiCOH, He's is about 20% too high and CO₂'s a third of the measured one. So a deposited film may pass a gas far more easily than these cells do.", "known_errors": "These are of the barrier to permeation in r²SCAN+rVV10, with percentages of the values' mean size. A case's cells scatter by 0.42 eV (37%) on average, as a standard deviation, so a median of five is itself rough. In cells of 22 films, nearly all of light elements, eight k-points or single points in a second code (our DFT code) each moved it by under 0.01 eV (under 1%) on average. Relaxing at the final settings moved it by 0.02 eV (1%), mostly through one cell that fell by a fifth. In the learned potential, eight copies of the cell with one molecule lowered it by 0.04 eV (3%) on average, and by up to 0.12 eV, in the 20 that converged. A harder search from another seed gave the same value, to 0.03 eV, in 24 of 28 cells, a lower one in two, a higher one in one, and no path in one. ", "film_alone": {"atoms_in_a_cell": {"Si": 40, "O": 80}, "density_g_per_cm3": 2.55, "median_gap_at_Γ_eV": {"r²SCAN+rVV10": 6.13, "rev-vdW-DF2": 5.42, "PBE0-D3(BJ)": 8.2, "r²SCAN": 6.24}}, "definitions": "A cell's path is the lowest that was found on which the gas can go on without end, in any one direction, through the periodic film. A window is a narrow place between two voids, and a top is a maximum of the energy along a path. The barrier to permeation is the highest top's energy minus the free gas's, and is negative where the whole path lies below that. The barrier to diffusion is that top's energy minus the cell's lowest site's, for a gas that has come to equilibrium among the sites. The gas has to stay whole, with no new covalent bond, though it may bind to a metal's ion, and H₂O, NH₃, HF and H₂ to any cation. Nothing here includes pinholes, cracks, grain boundaries, pores wider than a cell or transport after a reaction, any of which can carry far more in a real film. The potential searched the windows, dropping any hop in which the gas reacts, and it alone shows that a path joins up. DFT converged those of its tops that could be the highest, and their rivals, and then relaxed to both sides of the highest. A ring is a loop of the film's bonds at that top. The gas is followed in straight lines from the top to the minima on both sides, and may cross the smallest ring well before or after the top, which counts only if that ring is still whole. A larger ring is also named if one was found around the gas at the top. A top's lowest vibration is taken for the one along the path, and is left out. The gas's vibrations are harmonic, with the film held. One whose force constant is negative or under 0.05 eV/Å² is listed as soft, and is raised to that wherever it's used. The film's strain energy is that of its atoms as they stand, with the gas taken away, minus the relaxed film's. Two of the film's atoms count as bonded up to 0.33 Å beyond their covalent radii's sum, but not a metal to a metal, Si or Ge, nor two cations that only share an edge. A bond is listed as broken or made only if their distance also changes by more than 0.5 Å.", "cells_with_a_value": 5, "median_barrier_to_permeation_eV": {"r²SCAN+rVV10": 0.49, "rev-vdW-DF2": 0.53, "PBE0-D3(BJ)": 0.49, "r²SCAN": 0.54}, "methods_with_dispersion_agree_on_that": {"on_the_sign": true, "spread_eV": 0.04, "as_a_percent_of_r²SCAN+rVV10's": 8}, "median_barrier_to_diffusion_eV": {"r²SCAN+rVV10": 0.52, "rev-vdW-DF2": 0.57, "PBE0-D3(BJ)": 0.52, "r²SCAN": 0.52}, "r²SCAN+rVV10's_medians_with_the_gas's_zero-point_energy_eV": {"permeation": 0.54, "diffusion": 0.55}, "rough_permeability": {"about": "By transition-state theory at each cell's highest top alone: (kT/h) × (q_top/q_gas) × exp(−E/kT) × L²/(3V) ÷ RT. E is the barrier to permeation with no zero-point energy, L the path's repeat and V the cell's volume. q_top is the partition function of the gas's vibrations there, less the lowest, and q_gas the free ideal gas's in a unit volume, both from the bottoms of their wells. Every method takes r²SCAN+rVV10's vibrations. For a dilute gas, the flux through a film is this times the difference in pressure, divided by the thickness. It leaves out other paths and tops, tunnelling, the film's own motion and any change in the film on heating. It's therefore uncertain by a power of ten at best, and by many where the barrier is high, the film is cold or the cells differ.", "median_log10_of_mol_per_m_s_Pa": {"25 °C": {"r²SCAN+rVV10": -22.0, "rev-vdW-DF2": -22.8, "PBE0-D3(BJ)": -22.1, "r²SCAN": -22.9}, "200 °C": {"r²SCAN+rVV10": -18.8, "rev-vdW-DF2": -19.3, "PBE0-D3(BJ)": -18.8, "r²SCAN": -19.3}, "400 °C": {"r²SCAN+rVV10": -17.1, "rev-vdW-DF2": -17.5, "PBE0-D3(BJ)": -17.1, "r²SCAN": -17.5}, "900 °C": {"r²SCAN+rVV10": -15.4, "rev-vdW-DF2": -15.6, "PBE0-D3(BJ)": -15.4, "r²SCAN": -15.7}}, "r²SCAN+rVV10's_in_each_cell": {"25 °C": [-25.8, -18.9, -22.0, -22.4, -21.6], "200 °C": [-21.2, -16.8, -18.8, -19.0, -18.5], "400 °C": [-18.9, -15.7, -17.1, -17.3, -16.9], "900 °C": [-16.6, -14.6, -15.4, -15.5, -15.2]}}, "by_cell": {"cell 1": {"search": "The potential tried 74 windows and relaxed 29 hops among 24 sites, in 10,171 force calls. The path repeats after 11.4 Å. DFT was run at 1 of its 6 tops, and at 6 of rival paths.", "highest_top": {"energy_above_the_free_gas_eV": {"r²SCAN+rVV10": 0.69, "rev-vdW-DF2": 0.77, "PBE0-D3(BJ)": 0.67, "r²SCAN": 0.74}, "r²SCAN+rVV10": {"it_is": "a converged saddle", "zero-point_energy_above_the_free_gas's_eV": 0.07, "gas's_wavenumbers_per_cm": [500, 630], "nearest_contacts_Å": "He···O 2.13, He···O 2.15, He···O 2.19, He···O 2.47, He···O 2.50, He···Si 2.52", "gas's_Bader_charge": -0.02, "from_its_centre_to_the_untouched_film's_nearest_atom_Å": 1.85, "film's_largest_move_Å": "O 0.30", "film's_strain_energy_eV": 0.14, "film's_bonds_changed": "none", "film's_atoms_within_4_Å_of_that_centre": "O -1.92 0.90 -0.22; O 1.17 -1.46 -1.06; O 0.34 1.45 1.60; O 2.01 -0.53 1.33; O -1.30 -0.87 -1.95; Si 0.95 0.14 2.33; Si 1.98 -1.79 0.29; Si -1.91 0.63 -1.81; Si 0.09 -1.64 -2.25; O -0.18 -0.99 2.63; O -0.96 1.71 -2.53; Si -2.90 1.76 0.71; O 0.70 3.23 -1.21; Si -0.45 2.71 2.22; O 1.36 -3.09 1.03; O -1.99 2.71 1.67; O 0.72 -1.10 -3.65"}}, "barrier_to_diffusion_eV": {"r²SCAN+rVV10": 0.69, "rev-vdW-DF2": 0.75, "PBE0-D3(BJ)": 0.65, "r²SCAN": 0.68}, "the_step_across_that_top_in_r²SCAN+rVV10": {"gas's_move_Å": 3.8, "film's_largest_move_Å": 0.2, "smallest_ring_found_that_the_gas_passes_through": "Si₆O₆", "top_above_the_minima_on_its_two_sides,_at_the_relaxations'_settings_eV": [0.55, 0.54]}}, "cell 2": {"search": "The potential tried 71 windows and relaxed 16 hops among 17 sites, in 5,024 force calls. The path repeats after 11.6 Å. DFT was run at 3 of its 6 tops, and at 0 of rival paths.", "highest_top": {"energy_above_the_free_gas_eV": {"r²SCAN+rVV10": 0.31, "rev-vdW-DF2": 0.36, "PBE0-D3(BJ)": 0.31, "r²SCAN": 0.36}, "r²SCAN+rVV10": {"it_is": "a converged saddle", "zero-point_energy_above_the_free_gas's_eV": 0.05, "gas's_wavenumbers_per_cm": [260, 510], "nearest_contacts_Å": "He···O 2.23, He···O 2.36, He···O 2.51, He···O 2.56, He···Si 2.70, He···Si 2.85", "gas's_Bader_charge": -0.02, "from_its_centre_to_the_untouched_film's_nearest_atom_Å": 1.96, "film's_largest_move_Å": "O 0.40", "film's_strain_energy_eV": 0.07, "film's_bonds_changed": "none", "film's_atoms_within_4_Å_of_that_centre": "O -1.29 -1.46 -1.08; O 1.35 1.48 1.25; O 0.17 2.35 -0.88; O 1.27 -1.11 1.92; Si 2.23 0.16 1.52; Si 0.51 2.73 0.66; O -0.91 0.69 -2.63; Si -1.96 -0.45 -2.16; Si -0.80 2.25 -2.15; O 3.31 -0.18 0.36; Si 0.15 -1.37 3.06; O -1.28 -1.91 2.49; Si -1.03 -3.05 -1.21; O 1.59 -1.60 -2.62; O -0.74 3.08 1.66; O -3.26 0.33 -1.54; O -0.12 0.08 3.73; O -0.50 -3.75 0.18; O 2.86 0.72 -2.43; O -2.23 2.73 -1.56"}}, "barrier_to_diffusion_eV": {"r²SCAN+rVV10": 0.36, "rev-vdW-DF2": 0.42, "PBE0-D3(BJ)": 0.36, "r²SCAN": 0.37}, "the_step_across_that_top_in_r²SCAN+rVV10": {"gas's_move_Å": 3.1, "film's_largest_move_Å": 0.2, "smallest_ring_found_that_the_gas_passes_through": "Si₈O₈", "top_above_the_minima_on_its_two_sides,_at_the_relaxations'_settings_eV": [0.32, 0.19]}}, "cell 3": {"search": "The potential tried 71 windows and relaxed 24 hops among 19 sites, in 10,388 force calls. The path repeats after 11.6 Å. DFT was run at 2 of its 5 tops, and at 0 of rival paths.", "highest_top": {"energy_above_the_free_gas_eV": {"r²SCAN+rVV10": 0.49, "rev-vdW-DF2": 0.53, "PBE0-D3(BJ)": 0.49, "r²SCAN": 0.54}, "r²SCAN+rVV10": {"it_is": "a converged saddle", "zero-point_energy_above_the_free_gas's_eV": 0.05, "gas's_wavenumbers_per_cm": [270, 600], "nearest_contacts_Å": "He···O 2.16, He···O 2.26, He···O 2.40, He···O 2.52, He···Si 2.60, He···Si 2.77", "gas's_Bader_charge": -0.02, "from_its_centre_to_the_untouched_film's_nearest_atom_Å": 1.9, "film's_largest_move_Å": "O 0.26", "film's_strain_energy_eV": 0.14, "film's_bonds_changed": "none", "film's_atoms_within_4_Å_of_that_centre": "O 1.00 1.82 0.59; O -1.10 -1.97 -0.11; O -0.01 -0.63 -2.32; O -1.19 -0.71 2.10; Si -0.44 -2.02 -1.57; Si -0.36 2.69 0.56; Si -0.94 -2.20 1.49; O -1.03 2.63 -0.92; O -1.46 2.13 1.58; O 3.12 0.38 0.06; Si 2.60 1.74 0.76; O 0.94 -2.81 -1.31; O 0.49 -2.80 1.97; O -2.17 1.01 -2.76; O -3.54 0.96 0.46; Si 1.04 -0.56 -3.56; Si -1.57 2.49 -2.44; Si -1.30 -0.34 3.68; Si -3.06 2.00 1.61"}}, "barrier_to_diffusion_eV": {"r²SCAN+rVV10": 0.52, "rev-vdW-DF2": 0.57, "PBE0-D3(BJ)": 0.52, "r²SCAN": 0.52}, "the_step_across_that_top_in_r²SCAN+rVV10": {"gas's_move_Å": 3.2, "film's_largest_move_Å": 0.1, "smallest_ring_found_that_the_gas_passes_through": "Si₉O₉", "larger_ring_found_around_the_gas_at_the_top": "Si₁₀O₁₀", "top_above_the_minima_on_its_two_sides,_at_the_relaxations'_settings_eV": [0.27, 0.34]}}, "cell 4": {"search": "The potential tried 73 windows and relaxed 31 hops among 23 sites, in 9,948 force calls. The path repeats after 11.7 Å. DFT was run at 1 of its 6 tops, and at 2 of rival paths.", "highest_top": {"energy_above_the_free_gas_eV": {"r²SCAN+rVV10": 0.51, "rev-vdW-DF2": 0.6, "PBE0-D3(BJ)": 0.5, "r²SCAN": 0.56}, "r²SCAN+rVV10": {"it_is": "a converged saddle", "zero-point_energy_above_the_free_gas's_eV": 0.06, "gas's_wavenumbers_per_cm": [300, 590], "nearest_contacts_Å": "He···O 2.16, He···O 2.30, He···Si 2.37, He···O 2.42, He···O 2.42, He···O 2.57", "gas's_Bader_charge": -0.02, "from_its_centre_to_the_untouched_film's_nearest_atom_Å": 1.91, "film's_largest_move_Å": "O 0.27", "film's_strain_energy_eV": 0.13, "film's_bonds_changed": "none", "film's_atoms_within_4_Å_of_that_centre": "O 0.34 -2.04 -0.63; O 0.67 1.33 1.75; Si -0.32 2.21 0.79; O -1.93 0.22 -1.44; O 0.31 2.29 -0.72; O -1.84 1.65 0.70; O 1.00 -1.69 1.99; Si 0.32 -2.66 0.86; Si -2.83 1.10 -0.45; Si 0.49 -2.13 -2.23; O -0.52 -1.18 -3.03; Si -1.69 -0.09 -2.99; O -1.23 -2.98 1.28; Si 1.49 2.56 -1.80; O 2.08 1.23 -2.52; Si 2.18 1.64 2.26; O 3.23 0.56 1.65; O 1.98 -1.79 -2.68; O -3.90 0.10 0.23; O -0.44 3.64 1.49"}}, "barrier_to_diffusion_eV": {"r²SCAN+rVV10": 0.55, "rev-vdW-DF2": 0.65, "PBE0-D3(BJ)": 0.55, "r²SCAN": 0.56}, "the_step_across_that_top_in_r²SCAN+rVV10": {"gas's_move_Å": 4.6, "film's_largest_move_Å": 0.2, "smallest_ring_found_that_the_gas_passes_through": "Si₈O₈", "top_above_the_minima_on_its_two_sides,_at_the_relaxations'_settings_eV": [0.34, 0.48]}}, "cell 5": {"search": "The potential tried 74 windows and relaxed 35 hops among 24 sites, in 12,061 force calls. The path repeats after 11.9 Å. DFT was run at 5 of its 5 tops, and at 1 of rival paths.", "highest_top": {"energy_above_the_free_gas_eV": {"r²SCAN+rVV10": 0.47, "rev-vdW-DF2": 0.53, "PBE0-D3(BJ)": 0.48, "r²SCAN": 0.52}, "r²SCAN+rVV10": {"it_is": "a converged saddle", "zero-point_energy_above_the_free_gas's_eV": 0.05, "gas's_wavenumbers_per_cm": [220, 560], "nearest_contacts_Å": "He···O 2.23, He···O 2.26, He···O 2.44, He···Si 2.53, He···O 2.64, He···Si 2.68", "gas's_Bader_charge": -0.02, "from_its_centre_to_the_untouched_film's_nearest_atom_Å": 1.93, "film's_largest_move_Å": "O 0.37", "film's_strain_energy_eV": 0.17, "film's_bonds_changed": "none", "film's_atoms_within_4_Å_of_that_centre": "O -0.77 -1.91 0.86; O 0.32 1.88 -1.22; O 1.51 1.30 1.41; Si 1.32 2.16 0.01; O -1.19 -1.62 -1.71; Si -0.49 -2.57 -0.59; Si -1.87 -1.43 1.94; O 1.11 -2.70 -0.92; O 2.94 -0.84 -0.54; O -2.68 -0.09 1.57; O -0.13 0.34 -3.21; Si -1.35 -0.70 -3.04; Si 0.14 1.88 -2.84; O 2.78 1.87 -0.65; Si 2.51 -2.36 -0.13; O 2.01 -2.48 1.40; O -3.30 1.03 -0.65; O -0.68 1.42 3.15; Si -3.33 1.22 0.93; O -2.37 2.48 1.36; O -1.15 -1.13 3.36; O 0.82 3.62 0.51; Si 3.58 0.53 -1.11"}}, "barrier_to_diffusion_eV": {"r²SCAN+rVV10": 0.5, "rev-vdW-DF2": 0.55, "PBE0-D3(BJ)": 0.5, "r²SCAN": 0.5}, "the_step_across_that_top_in_r²SCAN+rVV10": {"gas's_move_Å": 2.0, "film's_largest_move_Å": 0.4, "smallest_ring_found_that_the_gas_passes_through": "Si₈O₈", "top_above_the_minima_on_its_two_sides,_at_the_relaxations'_settings_eV": [0.19, 0.08]}}}, "run_times": ["r²SCAN+rVV10 relaxation and vibrations of the free gas, in VASP (1 atoms): 45 s on 16 vCPUs (AMD EPYC).", "single points in r²SCAN+rVV10, then rev-vdW-DF2, then r²SCAN, then PBE0-D3(BJ), in VASP, 16 runs (1 to 121 atoms): 185 to 2,361 s each on 16 vCPUs (AMD EPYC, Intel Xeon).", "r²SCAN+rVV10 relaxation of the film alone, in VASP, 7 runs (120 atoms): 204 to 468 s each on 16 vCPUs (AMD EPYC, Intel Xeon).", "the search for sites and paths with the learned potential PET-MAD-S 1.6, 5 runs (121 atoms): 960 to 2,245 s each on 16 vCPUs (AMD EPYC).", "r²SCAN+rVV10 relaxation of the gas at a site, in VASP, 20 runs (121 atoms): 101 to 290 s each on 16 vCPUs (AMD EPYC, Intel Xeon).", "r²SCAN+rVV10 search for the saddle at a top, in VASP, 21 runs (121 atoms): 313 to 773 s each on 16 vCPUs (AMD EPYC, Intel Xeon).", "r²SCAN+rVV10 relaxations from both sides of the highest top, in VASP, 5 runs (121 atoms): 736 to 1,134 s each on 16 vCPUs (AMD EPYC, Intel Xeon).", "single points in r²SCAN+rVV10, in VASP, 10 runs (120 atoms): 227 to 481 s each on 16 vCPUs (AMD EPYC, Intel Xeon).", "r²SCAN+rVV10 vibrations of the gas in the held film, in VASP, 10 runs (121 atoms): 308 to 673 s each on 16 vCPUs (AMD EPYC, Intel Xeon)."]}